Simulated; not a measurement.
{"formula": "C18H13ClN2O", "space_group": "P-1", "property": "effective masses", "method": {"name": "r²SCAN+rVV10 without spin–orbit coupling or phonons, as the bare bands' conductivity masses, averaged over each edge's carriers at 300 K", "program": "The DFT code and BoltzTraP2 26.3.1"}, "notes": ["A carrier's mass is the harmonic mean over directions.", "The distance to the next band is the least at one k-point, among the states within 0.1 eV of the edge.", "A density-of-states mass gives the effective density of states at 300 K, and can lie under the conductivity mass where a band isn't parabolic.", "Values are capped at 50 mₑ. A heavier mass is only rough, and the interpolation's noise can make it far too light.", "Coordinates of k are in the reciprocal axes of the conventional cell."], "caution": "The crystal's structure or ground state is in some doubt; see the notes after the results.", "values": {"electron_mass_mₑ": 4.8, "electron_masses_by_direction_mₑ": {"at 2° from the normal to the bc plane": 2.0, "along c": 8.2, "normal to the ac plane": "over 50"}, "electron_density_of_states_mass_mₑ": 4.8, "effective_density_of_conduction_states_at_300_K_per_cm3": 2.7e+20, "conduction_bottom_at": "zone-boundary point k = (0, 0.5, 0.5)", "distance_to_the_next_conduction_band_eV": 0.0, "hole_mass_mₑ": 7.2, "hole_masses_by_direction_mₑ": {"at 18° from [110]": 4.4, "at 36° from [1−10]": 6.6, "normal to the ab plane": 27}, "hole_density_of_states_mass_mₑ": 4.3, "effective_density_of_valence_states_at_300_K_per_cm3": 2.2e+20, "valence_top_at": "zone-boundary point k = (0, 0.5, 0.5)", "distance_to_the_next_valence_band_eV": 0.04}, "structure": {"cell": {"a": 3.765, "b": 11.486, "c": 16.423, "alpha": 86.15, "beta": 85.59, "gamma": 87.95}, "sites": [["C", "2i", 0.0304, 0.4121, 0.2348], ["C", "2i", 0.0346, 0.331, 0.095], ["C", "2i", 0.0416, 0.257, 0.9551], ["C", "2i", 0.0733, 0.9005, 0.1606], ["C", "2i", 0.1045, 0.201, 0.8146], ["C", "2i", 0.1243, 0.3387, 0.0136], ["C", "2i", 0.1419, 0.8457, 0.0224], ["C", "2i", 0.1504, 0.4197, 0.1452], ["C", "2i", 0.1547, 0.5073, 0.2771], ["C", "2i", 0.1614, 0.279, 0.8727], ["C", "2i", 0.1984, 0.9246, 0.0795], ["C", "2i", 0.2613, 0.6288, 0.587], ["C", "2i", 0.2732, 0.6999, 0.6534], ["C", "2i", 0.3133, 0.181, 0.5889], ["C", "2i", 0.3944, 0.6685, 0.5099], ["C", "2i", 0.4265, 0.8099, 0.6389], ["C", "2i", 0.443, 0.1511, 0.4388], ["C", "2i", 0.4566, 0.2211, 0.5047], ["H", "2i", 0.1236, 0.7381, 0.8744], ["H", "2i", 0.132, 0.2475, 0.6151], ["H", "2i", 0.1516, 0.5428, 0.5958], ["H", "2i", 0.2008, 0.2186, 0.7514], ["H", "2i", 0.1721, 0.0997, 0.5891], ["H", "2i", 0.2381, 0.8644, 0.9591], ["H", "2i", 0.2803, 0.4127, 0.9889], ["H", "2i", 0.3097, 0.3569, 0.8548], ["H", "2i", 0.337, 1.0044, 0.0623], ["H", "2i", 0.3233, 0.0662, 0.4484], ["H", "2i", 0.3841, 0.6136, 0.4588], ["H", "2i", 0.4358, 0.863, 0.6906], ["H", "2i", 0.5287, 0.1667, 0.63], ["O", "2i", 0.3447, 0.5001, 0.1197], ["N", "2i", 0.1513, 0.6748, 0.7339], ["N", "2i", 0.2614, 0.5835, 0.3099], ["Cl", "2i", 0.1432, 1.0012, 0.2315]], "relaxed_in": "r²SCAN+rVV10", "starting_structure": "a measured one from the Crystallography Open Database"}, "ground_state": {"method": "r²SCAN+rVV10", "program": "dft", "energy_above_hull_meV_per_atom": 294, "magnetic_order": "none"}, "notes_on_the_results": {"notes": ["Electrons, whose edge lies at the zone-boundary point k = (0, 0.5, 0.5): 1.99 mₑ at 2° from the normal to the bc plane, 8.21 along c and 830 normal to the ac plane, with a harmonic mean of 4.80. Their density-of-states mass, with all bands and valleys, is 4.85 mₑ. At the edge's own wavevector, the next band lies 0.06 eV higher. Among the states within 0.1 eV of the edge, that vertical distance falls to zero.", "The remaining notes are on the crystal's structure and ground state.", "Its volume ends 8% smaller than in the measured structure from which it began. The calculation leaves out thermal and zero-point expansion.", "In our tests on crystals of molecules, so narrow a gap in r²SCAN+rVV10 was typically 25 to 40% narrower than HSE06's, which may itself be too narrow."], "on_the_method": {"known_error": "We have no test on crystals of molecules or on bands as narrow as its electrons' and holes', whose masses depend strongly on the functional, and whose real carriers often hop as small polarons."}}, "run_times": {"this_property": ["r²SCAN+rVV10 single point with band energies, 5 runs (70 atoms, 12 k-points): from 9 s (bands at 20 k-points) to 1.7 min (bands at 186 k-points) on 16 vCPUs, summing to 4.5 min.", "BoltzTraP2, band interpolation and Boltzmann transport (70 atoms, 4 bands, 217 irreducible k-points): 3 s on 4 vCPUs (Intel Xeon).", "Together these used 71 vCPU-minutes."]}}